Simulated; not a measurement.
{"formula": "NaCu2AmF8", "space_group": "I422", "property": "electric field gradients and quadrupole couplings", "method": {"name": "r²SCAN+U (U = 3 eV on Cu)", "program": "dft", "known_error": "In our tests on 74 crystals, none a known magnet or with a U, 83 quadrupole couplings lay typically 10% from the measured ones, but small ones can be far off, and in four salts with nearly degenerate d orbitals Fe's Mössbauer splittings were mostly 1.6 to 3 times too large."}, "notes": ["The gradients are for atoms at rest. Vzz is the tensor's principal value of largest size. A coupling is the size of eQVzz/h, for the isotope's tabulated quadrupole moment Q (Stone, IAEA, INDC(NDS)-0833, 2021).", "Spin–orbit coupling is left out, which can move the gradients at and beside Am. In our tests it moved some heavy elements' by next to nothing, and Bi's in Bi₂Se₃ by over half.", "The gradients are those of the magnetic state, whose order, uneven filling of the orbitals or slight distortion can give a site a gradient or an asymmetry that the structure's symmetry forbids. Where it makes a site's atoms differ, the largest is given. An NQR line leaves out the hyperfine field of that order, which would split it.", "The remaining notes are on the crystal's structure and ground state.", "Nearly all the compounds of Am from which the hull is built are copies of like elements' compounds, so a missing competing phase is likelier than usual.", "A partly filled 5f shell has several states in r²SCAN, and a calculation can end in one that is up to 0.1 eV per atom above the lowest, with another gap and another ranking of the magnetic orders. In our tests against measurement, r²SCAN bound trivalent americium too weakly, by about 0.8 eV for each Am atom, and tetravalent by 0.4. So it can make americium divalent where it really isn't.", "The ground state's moments on americium are the spins alone, without the orbital moments that spin–orbit coupling brings. In trivalent americium, the usual kind, the orbital moment cancels the spin, so americium may really have no moment.", "r²SCAN puts the filled 5f levels of americium too high and the empty ones too low, so the real gap may be much wider than r²SCAN's, as it was by 1.5 to 2 eV in our tests of three dioxides.", "The ground state's two gaps alone don't show whether spin–orbit coupling has inverted the bands.", "With spin–orbit coupling a gap in r²SCAN+U is usually too narrow, unless the bands are inverted, so it needn't be nearer the real one than the gap without.", "r²SCAN+U can choose the wrong magnetic order, or give one to a crystal that really has none."], "caution": "The crystal's structure or ground state is in some doubt; see the notes after the results.", "values": {"sites": {"Na": {"Vzz_1e21_V_per_m2": 0.173, "asymmetry": 0.0, "isotope": "23Na", "quadrupole_coupling_size_MHz": 0.436, "highest_NQR_line_MHz": 0.218}, "Cu": {"Vzz_1e21_V_per_m2": -16.1, "asymmetry": 0.06, "Vzz_axis": "at right angles to c", "isotope": "63Cu", "quadrupole_coupling_size_MHz": 85.9, "highest_NQR_line_MHz": 43.0}, "Am": {"Vzz_1e21_V_per_m2": null}, "F": {"Vzz_1e21_V_per_m2": 8.09, "asymmetry": 0.34}}}, "structure": {"cell": {"a": 5.42, "c": 10.466}, "sites": [["Na", "2a", 0, 0, 0], ["Cu", "4d", 0, 0.5, 0.25], ["Am", "2b", 0, 0, 0.5], ["F", "16k", 0.1766, 0.3171, 0.6245]], "relaxed_in": "r²SCAN+U (U = 3 eV on Cu)", "starting_structure": "a calculated one, made by putting other elements into a structure from the Materials Project or the Crystallography Open Database, with its cell estimated from like compounds, by learned potentials and a fit to DFT's volumes"}, "ground_state": {"method": "r²SCAN+U", "program": "dft", "energy_above_hull_meV_per_atom": 0, "magnetic_order": "ferrimagnetic"}, "notes_on_the_results": {"notes": ["In 10²¹ V/m², Vzz comes out as +14.4 (asymmetry 0.00) at Am. That isn't given as a value, since the f shell may be partly filled, and this calculation can't be relied on for which of its orbitals are filled.", "Among the atoms of Cu, Vzz lies along 2 different directions.", "By Löwdin's projections, Cu's d orbitals hold 9.18 electrons, and dxy + dx²−y² − (dxz + dyz)/2 − dz² is −0.74, with z along the axis of Vzz. These counts move charge from anions to cations, so they compare only between sites with like neighbours, and to about 0.03 electron. A positive imbalance makes Vzz more positive, but uneven p orbitals, which aren't counted, often outweigh it.", "The remaining notes are on the crystal's structure and ground state.", "The electrons with a U may settle in several states, and this is the lowest that a search found in this cell."]}, "run_times": {"this_property": ["r²SCAN+U single point with electric field gradients (12 atoms, 256 k-points, spin-polarised): 61 s on 4 vCPUs (AMD EPYC).", "r²SCAN+U single point (12 atoms, 256 k-points, spin-polarised): 68 s on 4 vCPUs (AMD EPYC).", "Together these used 8.6 vCPU-minutes."]}}